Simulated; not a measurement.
{"formula": "Rb2Te2", "space_group": "P-62m", "property": "refractive index and optical absorption", "method": {"name": "r²SCAN+rVV10 by independent particles, moved to HSE06's gap, without excitons, local fields, phonons or spin–orbit coupling", "program": "dft", "known_error": "In our tests on 54 crystals with direct gaps over 1.2 eV, it missed the refractive index measured below the gap by 3% on average, while Abbe numbers were about a quarter too high, and absorption near the edge was often only half the measured."}, "notes": ["Local fields, which are strong in a molecule or a molecular ion, would lower the index most along its bonds, and can halve the birefringence. If p, d or f levels of Te form a band edge, spin–orbit coupling mixes them, which can brighten a weak or forbidden transition, though not one that parity forbids, and can shrink the spread between polarisations.", "The onsets share the error of HSE06's gap. In our tests on 150 semiconductors to which it gave 1 to 4 eV, HSE06 missed the measured gap by 0.3 eV on average, and was up to about 1 eV too narrow in ionic ones.", "The remaining notes are on the crystal's structure and ground state.", "A real form can lie above another if it is made at high pressure or temperature. DFT can also misrank two forms, as r²SCAN puts rutile above anatase, and hcp Co above bcc.", "Without spin–orbit coupling, a narrow gap in r²SCAN+rVV10 of a compound of Sb, Te, Hg or Tl can be too wide as well as too narrow.", "With spin–orbit coupling a gap in r²SCAN+rVV10 is usually too narrow, so it needn't be nearer the real one than the gap without."], "caution": "Some of these results are doubtful; see the notes after them.", "structure": {"cell": {"a": 9.911, "c": 6.579}, "sites": [["Rb", "3f", 0.3192, 0, 0], ["Rb", "3g", 0.6531, 0, 0.5], ["Te", "2e", 0, 0, 0.2876], ["Te", "4h", "1/3", "2/3", 0.2135]], "relaxed_in": "r²SCAN+rVV10", "starting_structure": "a calculated one from the Materials Project"}, "values": {"refractive_index_at_long_wavelengths": 2.08, "electronic_permittivity": 4.31, "refractive_index_at_589_nm": 2.26, "refractive_index_at_589_nm_by_polarisation": {"across c": 1.91, "along c": 2.83}, "birefringence_at_long_wavelengths": 0.617, "birefringence_at_589_nm": 0.913, "abbe_number": null, "onset_of_direct_absorption_at_1_per_μm_eV": 3.15, "onset_above_band_gap_eV": 1.96, "onset_of_direct_absorption_at_10_per_μm_eV": 3.22, "direct_absorption_at_589_nm_per_μm": 0.29, "efficiency_of_an_ideal_solar_cell_0.5_μm_thick_by_direct_absorption_percent": 4.4}, "ground_state": {"method": "r²SCAN+rVV10", "program": "dft", "energy_above_hull_meV_per_atom": 31, "magnetic_order": "none"}, "notes_on_the_results": {"notes": ["Every transition is moved up by 0.52 eV, which makes the least direct gap 1.75 eV, as in HSE06. The band gap in HSE06 is 1.20 eV, and without phonons nothing is absorbed between the two.", "The transition across r²SCAN+rVV10's least direct gap, at A, is weak: its Kane energy 2|p|²/m is 0.05 eV, as a mean over polarisations (0.08 across c and 0.00 along c). That is summed over the 2 transitions within about 0.03 eV of the lowest. The first transition at that point whose mean Kane energy is 1 eV or more lies 1.44 eV higher.", "Direct absorption that is under 1 per μm, but can still matter in a thick piece, begins at the least direct gap of 1.75 eV.", "Some polarisation reaches 1 per μm at 3.14 eV, and at 3.64 eV all of them do, a spread of 0.50 eV. By axis, it is first reached at 3.64 eV across c and 3.14 eV along c.", "Up to 9 eV, the mean ε₂, smoothed, has peaks of 9.3 at 3.4 eV and 6.4 at 6.5 eV.", "Light of 589 nm lies above the direct gap, so the index there is the real part of a complex one, which we haven't tested and which can change fast with the wavelength. The mean index rises by 0.1799 from 656 to 486 nm, for an Abbe number of 7.0, which doesn't count, since the crystal absorbs at or near those wavelengths.", "Sunlight (AM1.5G) offers 40.1 mA/cm² above the band gap of 1.20 eV, of which a film 500 nm thick on a mirror, with no reflection at its front, absorbs 5.6 by direct transitions. With only the radiative loss of a perfect absorber with that gap, a film's efficiency would be 4.4%. With so indirect a gap a real film also absorbs with a phonon's help, as silicon does, and could be far more efficient.", "Spin–orbit coupling, which is left out, narrows the least direct gap by 0.20 eV, and may move the onsets by as much. The absorption at 589 nm could then be much stronger.", "The remaining notes are on the crystal's structure and ground state.", "The crystal lies 31 meV per atom above another structure of this formula, one from the Materials Project in space group Pbam."]}, "run_times": {"this_property": ["HSE06 single point with band energies (12 atoms, 36 k-points, bands at 2 k-points): 33 s on 32 vCPUs (AMD EPYC).", "r²SCAN+rVV10 single point with independent-particle optics, 2 runs (12 atoms, 96 k-points): 63 s (1 k-point for the optics, 23 empty bands) and 17 min (92 empty bands) on 4 vCPUs (AMD EPYC).", "Together these used 88 vCPU-minutes."]}}